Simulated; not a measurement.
{"formula": "Ca2TiIr4Ge3", "space_group": "P-4m2", "property": "orbital make-up of the electronic states", "method": {"name": "r²SCAN, with Löwdin's projections of the states", "program": "our DFT code", "known_error": "In our tests on 61 crystals, our DFT code and VASP agreed within 0.05 eV on a centre and 1 point on a share nine times in ten, but another choice of orbitals often changes a share by 10 to 60% of itself, and typically moves a centre by 0.1 eV, or by 0.3 for an early metal's d and 0.7 for a metal's p."}, "notes": ["Our DFT code projects the states on free atoms' orbitals, made orthogonal by Löwdin's method, and our own script averages over energy, so counts and shares are approximate.", "A shell's centre is the mean energy of the middle 80% of its filled states, over all its element's atoms, and its marks are the means around their 10% and 90% points. Its count includes its share of the bonds, so a formally empty shell has one too.", "Energies are from the Fermi level, and states are counted down to −12 eV, or −17 for Ti 3d, Ge 4s and Ge 4p. A shell may have gaps between its marks, so its centre is a mean and needn't be a level. Weight in a distant band can pull a mark far out, and the centre too.", "Densities of states are of both spins, and are converged to about 5%, except beside narrow peaks and in dips. Those at the Fermi level are averaged over about 0.1 eV, so beside a steep edge they take in its tail.", "The rest of the states lies in shells that aren't named, such as most elements' outer s, or in no orbital, as between the atoms. Most metals' empty p shells aren't projected on, so their neighbours' counts and shares take in part of that weight.", "The empty d shell of Ca is projected on for the shares, and not for the counts.", "The d shell of Ca is wide enough to take in part of the neighbours' states, so its weight at the Fermi level can be too high.", "These states are calculated without spin–orbit coupling, which would split Ir 5d."], "structure": {"cell": {"a": 4.108, "c": 10.707}, "sites": [["Ca", "2g", 0, 0.5, 0.2612], ["Ti", "1a", 0, 0, 0], ["Ir", "1c", 0.5, 0.5, 0.5], ["Ir", "1d", 0, 0, 0.5], ["Ir", "2g", 0, 0.5, 0.8621], ["Ge", "1b", 0.5, 0.5, 0], ["Ge", "2g", 0, 0.5, 0.6274]], "relaxed_in": "r²SCAN", "starting_structure": "a calculated one from the Alexandria database"}, "values": {"filled_shells": {"Ti 3d": {"electrons_per_atom": 2.8, "centre_eV": -2.55, "lower_mark_eV": -4.8, "upper_mark_eV": -0.4}, "Ir 5d": {"electrons_per_atom": 8.2, "centre_eV": -3.09, "lower_mark_eV": -5.2, "upper_mark_eV": -1.4}, "Ge 4s": {"electrons_per_atom": 1.5, "centre_eV": -9.68, "lower_mark_eV": -10.8, "upper_mark_eV": -4.3}, "Ge 4p": {"electrons_per_atom": 3.1, "centre_eV": -4.12, "lower_mark_eV": -6.1, "upper_mark_eV": -1.1}}, "states_at_the_fermi_level_per_eV_per_atom": 0.42, "mean_states_per_eV_per_atom_in_ranges_from_the_fermi_level": {"−1.5 to 0 eV": 0.47, "−0.3 to 0 eV": 0.39, "0 to 0.3 eV": 0.51, "0 to 1.5 eV": 0.48}, "shares_at_the_fermi_level_percent": {"Ir 5d": 31, "Ge 4p": 20, "Ti 3d": 19, "Ca 3d": 14, "Ge 4s": 4, "the rest": 13}, "states_at_the_fermi_level_per_eV_per_atom_of_its_element": {"Ca 3d": 0.3, "Ti 3d": 0.8, "Ir 5d": 0.32, "Ge 4s": 0.05, "Ge 4p": 0.28}}, "ground_state": {"method": "r²SCAN", "program": "our DFT code", "energy_above_hull_meV_per_atom": 8, "magnetic_order": "none"}, "notes_on_the_results": {"notes": ["Within 1.5 eV of the Fermi level the density of states, per eV and atom and averaged over about 0.1 eV, is highest (0.77) at the lower end of that range. Within 1.5 eV of the Fermi level it is lowest (0.17) at +1.25 eV."]}, "run_times": {"this_property": ["Our DFT code, r²SCAN single point with density of states, 2 runs (10 atoms, 324 k-points, 1,536-point k-mesh for the density of states): 22 to 33 s each on 16 vCPUs (AMD EPYC).", "Of these, the runs added for the analysis of the shells (methods run: r²SCAN) used 8.8 vCPU-minutes.", "Of these, the runs added for the analysis of the Fermi level (methods run: r²SCAN) used 5.9 vCPU-minutes.", "A calculation may also rest on runs that weren't added for it."]}}